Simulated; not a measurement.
{"formula": "In4Se3S", "space_group": "Pmn2_1", "property": "orbital make-up of the electronic states", "method": {"name": "r²SCAN+rVV10, with Löwdin's projections of the states", "program": "our DFT code", "known_error": "In our tests on 61 crystals, our DFT code and VASP agreed within 0.05 eV on a centre and 1 point on a share nine times in ten, but another choice of orbitals often changes a share by 10 to 60% of itself, and typically moves a centre by 0.1 eV, or by 0.3 for an early metal's d and 0.7 for a metal's p."}, "notes": ["Our DFT code projects the states on free atoms' orbitals, made orthogonal by Löwdin's method, and our own script averages over energy, so counts and shares are approximate.", "A shell's centre is the mean energy of the middle 80% of its filled states, over all its element's atoms, and its marks are the means around their 10% and 90% points. Its count includes its share of the bonds, so a formally empty shell has one too.", "Energies are from the valence-band top, and states are counted down to −17 eV. A shell may have gaps between its marks, so its centre is a mean and needn't be a level. Weight in a distant band can pull a mark far out, and the centre too.", "The shares of the highest filled and the lowest empty state are means over any states that are degenerate with them. Those within 0.3 eV can differ, since a flatter band nearby can outweigh that state.", "The rest of the states lies in shells that aren't named, such as most elements' outer s, or in no orbital, as between the atoms.", "These states are calculated without spin–orbit coupling, which would split In 5p and Se 4p."], "caution": "The crystal's structure or ground state is in some doubt; see the notes after the results.", "structure": {"cell": {"a": 8.095, "b": 9.687, "c": 6.522}, "sites": [["In", "2a", 0, 0.1158, 0], ["In", "2a", 0, 0.8678, 0.4914], ["In", "4b", 0.2222, 0.3385, 0.4427], ["Se", "2a", 0, 0.8589, 0.8934], ["Se", "4b", 0.2425, 0.2735, 0.892], ["S", "2a", 0, 0.1121, 0.3845]], "relaxed_in": "r²SCAN+rVV10", "starting_structure": "a calculated one from the Alexandria database"}, "values": {"filled_shells": {"In 5s": {"electrons_per_atom": 1.4, "centre_eV": -4.11, "lower_mark_eV": -8.6, "upper_mark_eV": -0.5}, "In 5p": {"electrons_per_atom": 1.3, "centre_eV": null, "lower_mark_eV": null, "upper_mark_eV": -1.1}, "Se 4p": {"electrons_per_atom": 4.5, "centre_eV": -2.66, "lower_mark_eV": -5.3, "upper_mark_eV": -1.0}, "S 3p": {"electrons_per_atom": 4.7, "centre_eV": -3.15, "lower_mark_eV": -5.9, "upper_mark_eV": -1.2}}, "shares_within_0.3_eV_of_the_valence_band_top_percent": {"Se 4p": 42, "In 5s": 39, "In 5p": 14, "S 3p": 3, "the rest": 3}, "shares_within_0.3_eV_of_the_conduction_band_bottom_percent": {"In 5p": 55, "In 5s": 24, "Se 4p": 9, "S 3p": 3, "the rest": 10}, "shares_of_the_highest_filled_state_percent": {"Se 4p": 43, "In 5s": 42, "In 5p": 11, "S 3p": 1, "the rest": 2}, "shares_of_the_lowest_empty_state_percent": {"In 5p": 56, "In 5s": 23, "Se 4p": 8, "S 3p": 3, "the rest": 10}}, "ground_state": {"method": "r²SCAN+rVV10", "program": "our DFT code", "energy_above_hull_meV_per_atom": 139, "magnetic_order": "none"}, "notes_on_the_results": {"notes": ["Part of In 5p lies far down, among the s bands, which pull its lower mark down to −12.9 eV, and can pull its centre too, which comes out at −4.74 eV, so neither is given as a value.", "The remaining notes are on the crystal's structure and ground state.", "At its size, the gap in r²SCAN+rVV10 is typically 20 to 40% too narrow, by our tests, and can be under half the real one."]}, "run_times": {"this_property": ["Our DFT code, r²SCAN+rVV10 single point with density of states (16 atoms, 60 k-points, 378-point k-mesh for the density of states): 89 s on 16 vCPUs (AMD EPYC)."]}}